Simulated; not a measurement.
{"formula": "Ti7Pd", "space_group": "I4/mmm", "property": "orbital make-up of the electronic states", "method": {"name": "r²SCAN, with Löwdin's projections of the states", "program": "our DFT code", "known_error": "In our tests on 61 crystals, our DFT code and VASP agreed within 0.05 eV on a centre and 1 point on a share nine times in ten, but another choice of orbitals often changes a share by 10 to 60% of itself, and typically moves a centre by 0.1 eV, or by 0.3 for an early metal's d and 0.7 for a metal's p."}, "notes": ["Our DFT code projects the states on free atoms' orbitals, made orthogonal by Löwdin's method, and our own script averages over energy, so counts and shares are approximate.", "A shell's centre is the mean energy of the middle 80% of its filled states, over all its element's atoms, and its marks are the means around their 10% and 90% points. Its count includes its share of the bonds, so a formally empty shell has one too.", "Energies are from the Fermi level, and states are counted down to −12 eV, or −17 for Ti 3d. A shell may have gaps between its marks, so its centre is a mean and needn't be a level. Weight in a distant band can pull a mark far out, and the centre too.", "Densities of states are of both spins, and are converged to about 5%, except beside narrow peaks and in dips. Those at the Fermi level are averaged over about 0.1 eV, so beside a steep edge they take in its tail.", "The rest of the states lies in shells that aren't named, such as most elements' outer s, or in no orbital, as between the atoms. Most metals' empty p shells aren't projected on, so their neighbours' counts and shares take in part of that weight.", "The remaining notes are on the crystal's structure and ground state.", "r²SCAN can give a metal moments that are too large, or that the real one lacks, and can choose the wrong order."], "structure": {"cell": {"a": 4.568, "c": 12.919}, "sites": [["Ti", "2a", 0, 0, 0], ["Ti", "4e", 0, 0, 0.2467], ["Ti", "8g", 0, 0.5, 0.1243], ["Pd", "2b", 0, 0, 0.5]], "relaxed_in": "r²SCAN", "starting_structure": "a calculated one from the Alexandria database"}, "values": {"filled_shells": {"Ti 3d": {"electrons_per_atom": 2.9, "centre_eV": -1.08, "lower_mark_eV": -2.9, "upper_mark_eV": -0.3}, "Pd 4d": {"electrons_per_atom": 9.2, "centre_eV": -3.9, "lower_mark_eV": -4.2, "upper_mark_eV": -2.8}}, "states_at_the_fermi_level_per_eV_per_atom": 0.73, "mean_states_per_eV_per_atom_in_ranges_from_the_fermi_level": {"−1.5 to 0 eV": 1.37, "−0.3 to 0 eV": 1.23, "0 to 0.3 eV": 0.74, "0 to 1.5 eV": 1.15}, "shares_at_the_fermi_level_percent": {"Ti 3d": 73, "Pd 4d": 3, "the rest": 24}, "states_at_the_fermi_level_per_eV_per_atom_of_its_element": {"Ti 3d": 0.61, "Pd 4d": 0.19}}, "ground_state": {"method": "r²SCAN", "program": "our DFT code", "energy_above_hull_meV_per_atom": 54, "magnetic_order": "antiferromagnetic"}, "notes_on_the_results": {"notes": ["Within 1.5 eV of the Fermi level the density of states, per eV and atom and averaged over about 0.1 eV, is highest (2.35) at −0.65 eV. It stays above half of that from −0.88 to −0.12 eV. Within 1.5 eV of the Fermi level it is lowest (0.62) at +0.10 eV."]}, "run_times": {"this_property": ["Our DFT code, r²SCAN single point with density of states (16 atoms, 192 k-points, 1,125-point k-mesh for the density of states, spin-polarised): 24 s on 16 vCPUs (AMD EPYC)."]}}